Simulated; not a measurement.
{"material": "amorphous P₀.₉Al₀.₁O₂.₄ on GaN", "family": "amorphous insulators on GaN and silicon carbide", "design": {"channel": "GaN", "host": "P", "guest": "Al", "share": 0.1, "nitrogen": 0}, "what": "one cell of amorphous P₀.₉Al₀.₁O₂.₄", "formula": "Al3O77P29", "method": "Quenched from the melt with the learned potential PET-MAD, which also gave the vibrations, and relaxed with its cell in r²SCAN (our DFT code). The gap with vibrations is from one snapshot, so its difference from the gap at rest is noisy. A gap is at Γ. It passes over one filled level for every 20 anions, and up to as many empty ones that are spread over fewer than ten atoms. The optical permittivity is from r²SCAN in VASP.", "check_against_measurements": {"summary": "Barriers for holes were compared with 18 photoemission values from three groups, mostly of simple oxides on GaN. A change of insulator within one group's values was 0.63 eV off, against 1.03 eV for predicting no change, but among the metal oxides alone it was hardly better than predicting no change. Barriers for electrons failed the same check (1.6 eV off, no better than no change), and oxynitrides, the interface's own dipole and the other properties are unchecked.", "properties": {"barrier for holes": {"bar": "missed, with an error in a change of 0.63 eV, where 0.5 was allowed and predicting no change gives 1.03", "least_change_taken_as_resolved": "0.65 eV"}}, "failed": {"barrier for electrons": "an error in a change of 1.63 eV, against a bar of 0.50 and 1.60 for predicting no change"}}, "known_limit": "Against 12 measured cases on GaN and SiC, ten of this method's conduction edges were within about 0.8 eV, as often high as low. MgO's was about 3 eV too low, and that of an oxide of Al and Ti 1.5 eV too high. So a change in the barrier for electrons between insulators was no better than predicting none.", "caveats": ["By our own rule, a cell is partly crystallised if its cations' strongest Bragg peak is over half a perfect crystal's. Glassy ones have 0.15 to 0.4 of it, and some lie between.", "The hybrid's gaps of these glasses can miss those of real films by about 2 eV either way. Silica's is 9.9 eV against a measured 8.9 (Afanas'ev and Stesmans, 2000), and MgO's barriers on GaN are 2.3 eV for holes and 0.1 for electrons, against a measured 1.2 and 2.8 (Supardan and colleagues, 2019)."], "quench_ps": 14.1, "partly_crystallised": false, "density_g_cm3": 1.812, "optical_permittivity_zz": 1.94, "gap_ev": {"r2scan": 4.468, "hse06": 5.634, "dielectric_dependent_pbe0": 9.318, "dielectric_dependent_pbe0_with_vibrations": 8.918}, "cations": {"Al": {"anions_around": 5.0, "median_bond_angstrom": 1.82}, "P": {"anions_around": 4.0, "median_bond_angstrom": 1.569}}, "largest_force_left_ev_angstrom": 0.057, "structure_from_learned_potential": {"lattice_angstrom": [[12.839, 0.0, 0.0], [0.0, 12.839, 0.0], [0.0, 0.0, 12.839]], "sites_fractional": [["P", 0.0311, 0.8219, 0.7548], ["O", 0.5123, 0.5817, 0.7621], ["P", 0.3578, 0.3167, 0.159], ["O", 0.8912, 0.5814, 0.6191], ["O", 0.804, 0.4412, 0.7209], ["O", 0.8748, 0.7558, 0.9716], ["O", 0.907, 0.3117, 0.8134], ["O", 0.2629, 0.9598, 0.6417], ["O", 0.2766, 0.7766, 0.5409], ["P", 0.0632, 0.048, 0.7889], ["O", 0.392, 0.6674, 0.422], ["O", 0.1405, 0.8109, 0.339], ["O", 0.123, 0.8321, 0.6843], ["O", 0.3373, 0.8467, 0.3679], ["P", 0.9971, 0.5454, 0.6654], ["P", 0.4335, 0.5244, 0.7002], ["O", 0.4417, 0.951, 0.1902], ["O", 0.2218, 0.9958, 0.3341], ["P", 0.7727, 0.5423, 0.6464], ["P", 0.8855, 0.3547, 0.6958], ["O", 0.9707, 0.1232, 0.8039], ["O", 0.4048, 0.8249, 0.6979], ["O", 0.716, 0.5064, 0.5557], ["O", 0.4482, 0.9139, 0.8956], ["O", 0.0208, 0.0331, 0.3325], ["O", 0.0341, 0.9381, 0.8198], ["O", 0.1149, 0.2869, 0.5545], ["P", 0.8815, 0.6486, 0.0056], ["O", 0.0939, 0.0601, 0.6731], ["O", 0.4308, 0.0648, 0.734], ["O", 0.1855, 0.1955, 0.0008], ["O", 0.6832, 0.5558, 0.0773], ["O", 0.6458, 0.6308, 0.9066], ["O", 0.0674, 0.7462, 0.8506], ["P", 0.3436, 0.8867, 0.9464], ["P", 0.5253, 0.3525, 0.5965], ["P", 0.6964, 0.5361, 0.9542], ["O", 0.6155, 0.1174, 0.681], ["O", 0.5759, 0.7402, 0.6467], ["O", 0.6761, 0.4315, 0.917], ["O", 0.8238, 0.5604, 0.9442], ["P", 0.1203, 0.0495, 0.3801], ["O", 0.4697, 0.4026, 0.693], ["P", 0.5754, 0.8978, 0.8997], ["O", 0.1572, 0.0854, 0.8541], ["O", 0.2964, 0.2884, 0.4609], ["O", 0.8645, 0.2712, 0.6236], ["O", 0.258, 0.8719, 0.1911], ["O", 0.3289, 0.516, 0.7655], ["P", 0.7645, 0.5487, 0.1707], ["P", 0.289, 0.378, 0.3664], ["O", 0.593, 0.8051, 0.8303], ["O", 0.4634, 0.8285, 0.5113], ["P", 0.9728, 0.2321, 0.8745], ["P", 0.1948, 0.232, 0.4975], ["O", 0.7174, 0.6912, 0.4368], ["O", 0.0068, 0.6084, 0.9778], ["P", 0.2828, 0.6192, 0.8253], ["P", 0.2152, 0.2112, 0.1196], ["O", 0.1448, 0.1532, 0.185], ["P", 0.5374, 0.0294, 0.7235], ["O", 0.8624, 0.6228, 0.1227], ["O", 0.3543, 0.4675, 0.4009], ["P", 0.6066, 0.1916, 0.5846], ["O", 0.1807, 0.3882, 0.3364], ["O", 0.7165, 0.6193, 0.2539], ["O", 0.0908, 0.2682, 0.8486], ["O", 0.3609, 0.3176, 0.2813], ["P", 0.5003, 0.8265, 0.6298], ["P", 0.0573, 0.6274, 0.8712], ["O", 0.159, 0.1649, 0.3993], ["O", 0.2548, 0.6907, 0.7378], ["Al", 0.2653, 0.8152, 0.6764], ["O", 0.9887, 0.4218, 0.6737], ["O", 0.3388, 0.1932, 0.1309], ["O", 0.4149, 0.5623, 0.5917], ["P", 0.2303, 0.8722, 0.3115], ["P", 0.3583, 0.9091, 0.1281], ["O", 0.9492, 0.2113, 0.982], ["Al", 0.4577, 0.5431, 0.4531], ["P", 0.1897, 0.0343, 0.5959], ["P", 0.1932, 0.2059, 0.8814], ["O", 0.5699, 0.5703, 0.3789], ["O", 0.3141, 0.9781, 0.0299], ["O", 0.5556, 0.9373, 0.6406], ["O", 0.9264, 0.8016, 0.7192], ["P", 0.6434, 0.662, 0.3516], ["O", 0.7314, 0.6219, 0.7211], ["O", 0.5856, 0.7547, 0.311], ["P", 0.3638, 0.7712, 0.463], ["O", 0.9849, 0.5759, 0.7899], ["O", 0.8028, 0.4466, 0.1977], ["O", 0.3715, 0.8136, 0.0453], ["O", 0.6191, 0.9117, 0.002], ["Al", 0.6158, 0.6775, 0.7776], ["O", 0.3449, 0.649, 0.9146], ["O", 0.2871, 0.24, 0.831], ["O", 0.6376, 0.3079, 0.6274], ["O", 0.4854, 0.2355, 0.5805], ["O", 0.1261, 0.0009, 0.4993], ["O", 0.5206, 0.4176, 0.5027], ["O", 0.2615, 0.8647, 0.8703], ["O", 0.0924, 0.5859, 0.6221], ["O", 0.6504, 0.1549, 0.4882], ["O", 0.2339, 0.3342, 0.1303], ["O", 0.5997, 0.997, 0.8228], ["O", 0.4365, 0.3742, 0.1035], ["O", 0.1658, 0.576, 0.867], ["O", 0.2454, 0.1384, 0.5703]]}, "structure_after_r2scan": {"lattice_angstrom": [[11.97, 0.35, 0.598], [0.35, 12.523, -0.33], [0.598, -0.33, 13.569]], "sites_fractional": [["P", 0.0208, 0.8385, 0.7661], ["O", 0.5663, 0.5571, 0.7331], ["P", 0.2506, 0.3456, 0.1843], ["O", 0.9342, 0.5223, 0.6161], ["O", 0.7947, 0.4287, 0.7244], ["O", 0.8647, 0.7538, 0.9456], ["O", 0.8604, 0.3221, 0.8581], ["O", 0.25, 0.9914, 0.6525], ["O", 0.2875, 0.8139, 0.532], ["P", 0.0415, 0.0657, 0.8147], ["O", 0.3947, 0.6619, 0.4397], ["O", 0.1947, 0.7796, 0.3275], ["O", 0.1142, 0.8476, 0.686], ["O", 0.3868, 0.848, 0.371], ["P", 0.035, 0.4903, 0.6746], ["P", 0.4845, 0.5156, 0.6682], ["O", 0.5278, 0.9259, 0.19], ["O", 0.2293, 0.9774, 0.369], ["P", 0.7983, 0.5264, 0.6471], ["P", 0.8788, 0.3348, 0.7408], ["O", 0.9334, 0.1299, 0.8555], ["O", 0.4038, 0.8518, 0.6941], ["O", 0.737, 0.4997, 0.5631], ["O", 0.4729, 0.9207, 0.8942], ["O", 0.0101, 0.9928, 0.3649], ["O", 0.0324, 0.9494, 0.8384], ["O", 0.0353, 0.2969, 0.534], ["P", 0.8796, 0.6465, 0.9786], ["O", 0.0579, 0.0796, 0.7011], ["O", 0.4448, 0.0868, 0.7307], ["O", 0.1397, 0.1612, 0.0392], ["O", 0.6679, 0.5723, 0.0572], ["O", 0.6372, 0.6357, 0.8929], ["O", 0.0723, 0.7563, 0.8419], ["P", 0.3774, 0.9031, 0.9769], ["P", 0.5679, 0.3328, 0.5475], ["P", 0.6843, 0.5399, 0.9419], ["O", 0.6451, 0.1205, 0.6622], ["O", 0.5855, 0.7385, 0.6555], ["O", 0.6588, 0.4317, 0.9132], ["O", 0.8242, 0.5524, 0.9239], ["P", 0.1087, 0.0261, 0.4067], ["O", 0.5111, 0.3877, 0.6484], ["P", 0.61, 0.9162, 0.882], ["O", 0.1416, 0.1119, 0.8625], ["O", 0.2443, 0.2988, 0.4606], ["O", 0.8762, 0.2334, 0.6859], ["O", 0.3175, 0.887, 0.2097], ["O", 0.3637, 0.5231, 0.7293], ["P", 0.7565, 0.5543, 0.1375], ["P", 0.2507, 0.4055, 0.3919], ["O", 0.641, 0.8176, 0.8157], ["O", 0.493, 0.8247, 0.5191], ["P", 0.907, 0.2402, 0.9289], ["P", 0.1396, 0.2398, 0.4969], ["O", 0.5954, 0.7358, 0.3641], ["O", 0.0164, 0.6039, 0.9481], ["P", 0.3143, 0.6352, 0.7851], ["P", 0.1848, 0.1764, 0.1471], ["O", 0.172, 0.0801, 0.1995], ["P", 0.5593, 0.0421, 0.715], ["O", 0.8604, 0.6273, 0.0902], ["O", 0.3491, 0.4567, 0.4284], ["P", 0.652, 0.1599, 0.5534], ["O", 0.1408, 0.457, 0.3849], ["O", 0.7087, 0.6253, 0.2266], ["O", 0.0328, 0.2775, 0.9324], ["O", 0.2991, 0.341, 0.2875], ["P", 0.5144, 0.8328, 0.6316], ["P", 0.0779, 0.6337, 0.8502], ["O", 0.1318, 0.1502, 0.4112], ["O", 0.2636, 0.7006, 0.7083], ["Al", 0.2649, 0.8348, 0.6605], ["O", 0.998, 0.3893, 0.7338], ["O", 0.3029, 0.2304, 0.1302], ["O", 0.4754, 0.5615, 0.5703], ["P", 0.2749, 0.8606, 0.3171], ["P", 0.4307, 0.9026, 0.1404], ["O", 0.8438, 0.221, 0.0201], ["Al", 0.472, 0.53, 0.436], ["P", 0.1593, 0.0558, 0.6138], ["P", 0.1513, 0.2167, 0.9383], ["O", 0.5536, 0.5446, 0.327], ["O", 0.384, 0.9921, 0.0665], ["O", 0.5804, 0.9387, 0.6391], ["O", 0.9069, 0.8267, 0.7441], ["P", 0.5759, 0.6571, 0.2835], ["O", 0.7729, 0.6266, 0.7128], ["O", 0.5017, 0.6842, 0.2062], ["P", 0.3929, 0.7777, 0.4641], ["O", 0.0192, 0.5854, 0.7635], ["O", 0.8004, 0.445, 0.1434], ["O", 0.4251, 0.8148, 0.0486], ["O", 0.6597, 0.9429, 0.9721], ["Al", 0.6368, 0.6809, 0.7696], ["O", 0.3893, 0.6804, 0.8517], ["O", 0.2464, 0.2774, 0.9115], ["O", 0.6899, 0.283, 0.5652], ["O", 0.5251, 0.2141, 0.5408], ["O", 0.1013, 0.0054, 0.5274], ["O", 0.555, 0.396, 0.4612], ["O", 0.2695, 0.8951, 0.9372], ["O", 0.1481, 0.4816, 0.6274], ["O", 0.7065, 0.0875, 0.4762], ["O", 0.1291, 0.2886, 0.1956], ["O", 0.6233, 0.0143, 0.8057], ["O", 0.257, 0.4414, 0.1305], ["O", 0.2006, 0.5906, 0.8478], ["O", 0.1939, 0.1678, 0.5822]]}, "run_times": ["r²SCAN and HSE06 on the channel's crystal in our DFT code (4 atoms): 11 s on 16 vCPUs (Intel Xeon).", "melt, quench and vibrations of the glass with PET-MAD, 6 runs (109 atoms): 1,980 to 2,245 s each on 4 vCPUs (AMD EPYC).", "r²SCAN relaxation of the glass in our DFT code, 6 runs (109 atoms): 402 to 866 s each on 16 vCPUs (AMD EPYC, Intel Xeon).", "levels of the glass in our DFT code, once with HSE06 and twice with dielectric-dependent PBE0, 6 runs (109 atoms): 242 to 1,075 s each on 16 vCPUs (AMD EPYC, Intel Xeon).", "melt and quench of the insulator on the channel with PET-MAD, 10 runs (293 atoms): 911 to 1,901 s each on 16 vCPUs (AMD EPYC, Intel Xeon).", "r²SCAN relaxation of the stack in our DFT code, 10 runs (383 atoms): 719 to 1,563 s each on 16 vCPUs (AMD EPYC, Intel Xeon)."]}